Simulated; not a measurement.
{"formula": "YPt2GeSi", "space_group": "P4/nmm", "property": "relaxed structure and formation energy", "method": {"name": "r²SCAN", "program": "our DFT code", "known_error": "On alloys and other crystals with few anions or none in our tests, it missed measured formation enthalpies by 0.05 eV per atom and volumes by 1.5% on average. Its competing phases and elements may have used any of our builds. Put on one zero, their energies agreed within 0.13 meV per atom in nine of ten, but about one magnetic run in fifty ended in another state."}, "notes": ["A learned potential took the relaxation's first steps, and DFT finished it. No distortion of lower symmetry was looked for, except any that an order of spins or orbitals brings, so the crystal may be unstable against one.", "The values with spin–orbit coupling rest on a further run, with no atom moved. All the others leave it out. In our tests on six compounds, our DFT code and VASP differed by 0.01 eV per atom on average in the coupling's effect on the formation energy.", "The hull is built from a list of measured and predicted phases of these elements, in the same method. Most of those were relaxed by a learned potential and then loosely by DFT, which in a few left the potential's cell as it was.", "In our tests the cohesive energies of 22 transition metals missed by 0.4 eV per atom on average, and a compound carries its elements' errors in proportion.", "The states at the Fermi level are averaged over about 0.1 eV.", "A label such as Pt1 counts that element's sites, in the structure's order.", "The formation energy is relative to hcp Y (ferromagnetic in r²SCAN, unlike the real metal; the moments lower that metal by about 40 meV per Y atom), fcc Pt, diamond Ge and diamond Si.", "Our list of phases has no other structure of this formula, so none was compared."], "values": {"formation_energy_eV_per_atom": -1.061, "energy_above_hull_meV_per_atom": 0, "cohesive_energy_eV_per_atom": 5.87, "band_gap_eV": 0.0, "states_at_fermi_level_per_eV_per_atom": 0.49, "unenhanced_sommerfeld_coefficient_mJ_per_K2_per_mol_of_atoms": 1.15, "density_g_per_cm3": 10.82, "volume_Å3_per_atom": 17.79, "magnetic_order": "none", "formation_energy_with_spin_orbit_eV_per_atom": -1.047, "band_gap_with_spin_orbit_eV": 0.0, "states_at_fermi_level_with_spin_orbit_per_eV_per_atom": 0.48, "dimensions_of_bonding": 3, "is_polar": false, "nearest_neighbours_Å": {"Pt–Si": 2.34, "Pt–Ge": 2.53, "Y–Pt": 3.19}, "neighbours": {"Y": "8 Pt (4 at 3.19 and 4 at 3.25 Å), 4 Si at 3.20 Å and 4 Ge at 3.31 Å [1 more Si at 3.76 Å]", "Pt1": "4 Si at 2.47 Å, 4 Pt at 2.98 Å and 4 Y at 3.25 Å", "Pt2": "1 Si at 2.34 Å, 4 Ge at 2.53 Å and 4 Y at 3.19 Å", "Ge": "4 Pt at 2.53 Å, 4 Ge at 2.98 Å and 4 Y at 3.31 Å [distorted cuboctahedron]", "Si": "5 Pt (1 at 2.34 and 4 at 2.47 Å) and 4 Y at 3.20 Å [1 more Y at 3.76 Å]"}, "shortest_distances_of_other_pairs_Å": {"Si–Si": 3.94}, "lowest_mixture_of_other_formulas": [{"formula": "YPt2Ge2", "space_group": "P2_1/c", "share_of_atoms": 0.5, "formation_energy_eV_per_atom": -0.951, "structure_is_by_analogy": true}, {"formula": "YPt2Si2", "space_group": "P4/nmm", "share_of_atoms": 0.5, "formation_energy_eV_per_atom": -1.167, "structure_is_from": "the Materials Project"}], "energy_above_that_mixture_meV_per_atom": -2}, "structure": {"origin_choice": 2, "cell": {"a": 4.208, "c": 10.049}, "sites": [["Y", "2c", 0.25, 0.25, 0.2463], ["Pt", "2a", 0.75, 0.25, 0], ["Pt", "2c", 0.25, 0.25, 0.6391], ["Ge", "2b", 0.75, 0.25, 0.5], ["Si", "2c", 0.25, 0.25, 0.8718]], "relaxed_in": "r²SCAN", "before_relaxation": {"source": "a calculated one from the Open Quantum Materials Database", "space_group": "P4/nmm", "origin_choice": 2, "cell": {"a": 4.23, "c": 10.143}, "sites": [["Y", "2c", 0.25, 0.25, 0.2456], ["Pt", "2a", 0.75, 0.25, 0], ["Pt", "2c", 0.25, 0.25, 0.6407], ["Ge", "2b", 0.75, 0.25, 0.5], ["Si", "2c", 0.25, 0.25, 0.8725]]}}, "notes_on_the_results": {"notes": ["The relaxed crystal is itself among the listed phases, one from OQMD.", "No lower state came from starting with parallel or opposed spins."]}, "run_times": {"relaxation_and_ground_state": ["The learned potential PET-MAD, first guess at the structure, which DFT may not use (10 atoms): 19 s on 4 vCPUs (AMD EPYC).", "Our DFT code, r²SCAN single point, 9 runs (10 atoms): from 8 s (216 k-points, light settings) to 17 s (196 k-points, spin-polarised, light settings) on 4 vCPUs (AMD EPYC), summing to 1.9 min.", "Our DFT code, r²SCAN single point, 3 runs (20 atoms, spin-polarised, light settings): from 10 s (98 k-points) to 21 s (108 k-points) on 16 vCPUs (AMD EPYC), summing to 44 s.", "Our DFT code, r²SCAN relaxation, 2 runs (10 atoms, 5 steps): 8 s (256 k-points) and 12 s (486 k-points) on 16 vCPUs (AMD EPYC).", "Our DFT code, r²SCAN single point with band energies (10 atoms, 256 k-points, bands at 126 k-points): 9 s on 16 vCPUs (AMD EPYC).", "Our DFT code, r²SCAN single point with density of states (10 atoms, 147 k-points, 1,176-point k-mesh for the density of states): 13 s on 4 vCPUs (AMD EPYC).", "Our DFT code, r²SCAN+SOC single point with density of states (10 atoms, 147 k-points, 1,176-point k-mesh for the density of states): 25 s on 16 vCPUs (AMD EPYC).", "Together these used 36 vCPU-minutes."]}}